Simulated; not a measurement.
{"material": "amorphous SiO₂/largely crystalline HfO₂ with an oxide layer of 75% Na and 25% Mo", "family": "dipole layers between amorphous silica and largely crystalline hafnia", "design": {"dopant": "Na", "codopant": "Mo", "share": 25}, "added_cations_1e14_per_cm2": {"Mo": 1.81, "Na": 5.44}, "method": "Learned potentials made this structure. NEP89 quenched the two films, and PET-MAD relaxed them, and then, with every mass set to 25 u, melted the middle of the stack at 5000 K, held it at 3200 K for 4.5 ps, cooled it to 1400 K in 9 ps and then to 100 K, and relaxed it. r²SCAN at 500 eV (PAW, Γ point, dipole correction) then relaxed it for up to 12 steps, towards 0.12 eV/Å. Atoms tagged 0 stayed where the potentials put them, and those tagged 2 moved as one body. The undoped stacks' and crystalline oxides' values were calculated beforehand in the DFT code, with the same PAW files. A threshold shift is the vacuum step of a blank, which is the same stack with a layer of HfO₂, less this stack's.", "check_against_measurements": "This method missed its check: for six elements, differences between mean shifts were 0.32 V off, where 0.25 was allowed and predicting no change gives 0.44. That supports a large change's direction, and not its size. The other quantities are unchecked. No measured shift was compared for Mo. No measured shift was compared for Na.", "limits": "There is no silicon channel, gate metal or fixed charge, and the layer was put at the interface by hand. The potentials have no explicit long-range electrostatics. PET-MAD's energies favour large dipoles more than r²SCAN's do, so it probably exaggerates differences between layers. The slab's free faces can set its gap. The melt's height is fixed by an assumed volume for each oxide, which the added thickness mostly repeats.", "note": "This is one small glass. Its step scatters from glass to glass by 0.6 to 1.2 V, depending on the layer, so only the mean of many is a prediction. A state's shares are as the DFT code divides it among the atoms, and another division would give other shares.", "zero_of_the_shifts": "The blank only adds HfO₂ to HfO₂, which should shift nothing, yet its vacuum step lies 0.26 ± 0.05 V from that of the stack with no layer, for an unknown cause. So the zero of these shifts is unsure by about that much, and those from the blank were mostly more negative than the measured ones.", "threshold_shift_of_all_cells_V": {"mean": -1.388, "standard_error": 0.07, "cells": 127, "mean_from_the_stack_with_no_layer": -1.122}, "r2SCAN": {"vacuum_step_hafnia_less_silica_eV": -0.889, "slab_gap_eV": 3.045, "highest_filled_state_shares": {"O": 0.95, "Si": 0.0, "Hf": 0.04, "Na": 0.0, "Mo": 0.0}, "lowest_empty_state_shares": {"O": 0.4, "Si": 0.01, "Hf": 0.02, "Na": 0.01, "Mo": 0.57}, "threshold_shift_V": -0.771, "largest_force_left_eV_per_angstrom": 0.217, "dopants": {"Mo": {"effective_coordination_number": 3.87, "oxygen_bond_angstrom": 1.772, "share_of_its_oxygens_on_Si": 0.12, "share_of_its_oxygens_on_Hf": 0.5}, "Na": {"effective_coordination_number": 3.72, "oxygen_bond_angstrom": 2.391, "share_of_its_oxygens_on_Si": 0.36, "share_of_its_oxygens_on_Hf": 0.5}}, "Si_O_Si_bridges": 47, "oxygens_on_one_Si": 3, "O_O_bonds": 0}, "structure_from_the_learned_potentials": {"cell_angstrom": [10.5, 10.5, 29.0], "elements": "O O O O O O Si O O O O Si O Si O O O O O O Si Si O O O Si O O Si Si O O Si O O O Si Si O O O Si O Si O Si O O O O O Si Si Si O O Si Si O Si O Si O Si O O O Si O O O Si O Hf Hf O O Hf O Hf Hf O O Hf O O Hf O O O O O Hf Hf Hf O O O O O O Hf O Hf O O O Hf O Hf O Hf Hf Hf O O Hf O O O O O O Hf O O O O O O O O Hf O O O Hf Hf O O Hf Hf O O Na O Mo O Na Na Mo Na O O Na O O O O Na O", "tags": "01110010100100101010101110010100001011001011010001100111001001001101110112221122112222222111111122212222122211122111112121111222112112212122211111111111111111111", "positions_angstrom": [[5.513, 0.102, 5.6], [9.938, 0.653, 10.023], [10.403, 6.462, 12.12], [6.087, 6.957, 10.382], [1.048, 9.253, 6.364], [4.401, 6.578, 8.488], [4.312, 3.564, 9.716], [0.268, 1.223, 5.559], [5.529, 1.399, 12.909], [9.171, 1.807, 7.545], [7.974, 6.078, 5.431], [4.278, 2.202, 12.302], [6.774, 4.021, 6.409], [9.333, 6.546, 8.172], [7.964, 0.432, 12.179], [2.059, 8.61, 8.677], [8.175, 8.719, 10.583], [5.366, 3.629, 8.491], [9.366, 6.643, 9.798], [2.837, 3.448, 9.05], [5.074, 7.717, 9.401], [8.251, 4.642, 6.209], [4.332, 4.881, 10.678], [7.975, 6.807, 12.207], [2.969, 1.474, 12.906], [6.03, 10.327, 8.614], [4.247, 4.987, 6.446], [6.393, 0.109, 10.152], [10.263, 1.562, 8.697], [2.488, 8.784, 10.196], [8.074, 7.434, 7.618], [4.642, 2.486, 6.192], [9.298, 1.867, 5.925], [9.106, 3.44, 5.487], [0.434, 0.801, 12.559], [2.879, 0.58, 6.099], [7.196, 9.773, 11.306], [1.399, 6.172, 11.559], [4.71, 0.629, 8.073], [7.489, 8.835, 5.504], [1.11, 3.078, 13.968], [4.408, 0.924, 6.483], [1.953, 7.566, 11.046], [1.449, 2.118, 12.792], [7.22, 0.104, 7.56], [4.154, 5.163, 12.267], [5.75, 8.758, 8.377], [9.016, 5.047, 7.598], [2.831, 7.26, 6.543], [1.588, 2.814, 11.318], [1.817, 10.148, 10.714], [1.318, 0.357, 6.479], [1.547, 7.996, 7.27], [1.49, 3.613, 9.948], [5.327, 6.238, 12.764], [1.24, 5.166, 10.286], [7.268, 7.373, 6.184], [4.265, 6.544, 6.866], [6.249, 8.812, 12.266], [5.257, 3.793, 6.878], [1.049, 0.831, 8.016], [6.407, 7.206, 11.951], [5.643, 7.14, 6.224], [7.098, 10.354, 5.948], [4.402, 2.28, 10.697], [4.092, 8.671, 10.285], [0.276, 7.023, 7.552], [0.28, 10.372, 11.219], [2.33, 9.665, 17.664], [0.161, 3.073, 9.175], [8.124, 0.929, 5.287], [9.237, 7.532, 11.277], [2.694, 7.019, 19.154], [0.463, 1.876, 23.282], [0.463, 7.13, 23.281], [5.716, 3.029, 23.704], [5.699, 9.754, 19.994], [5.97, 3.395, 18.2], [9.217, 8.28, 23.705], [9.214, 9.715, 22.177], [9.449, 1.086, 17.225], [4.795, 8.831, 17.352], [2.208, 8.278, 23.707], [7.463, 7.132, 23.286], [7.462, 0.626, 21.696], [3.962, 0.626, 21.694], [2.213, 4.464, 22.184], [5.714, 8.28, 23.713], [9.214, 5.838, 23.654], [5.847, 4.638, 20.071], [0.97, 0.871, 15.843], [0.072, 7.633, 18.74], [0.463, 9.688, 19.139], [0.752, 5.906, 19.541], [7.223, 0.638, 19.616], [9.185, 5.26, 19.769], [7.466, 3.352, 21.889], [3.963, 5.877, 21.699], [0.466, 5.869, 21.701], [0.349, 1.079, 18.529], [0.465, 3.343, 21.892], [3.962, 7.128, 23.285], [5.71, 0.588, 23.651], [2.212, 9.713, 22.176], [9.602, 2.846, 16.327], [0.463, 8.593, 21.882], [2.216, 5.836, 23.655], [5.715, 4.469, 22.18], [9.984, 9.508, 17.029], [4.005, 8.703, 19.162], [6.024, 2.896, 16.321], [5.713, 9.717, 22.182], [9.217, 4.467, 22.183], [7.206, 6.217, 19.585], [7.634, 0.051, 17.736], [7.256, 5.014, 17.932], [9.22, 4.206, 17.733], [2.299, 9.652, 20.073], [2.211, 3.025, 23.712], [8.26, 2.384, 18.579], [3.964, 3.351, 21.895], [2.611, 5.641, 12.547], [2.16, 9.098, 14.854], [3.954, 5.497, 19.551], [5.657, 1.822, 19.321], [9.212, 0.586, 23.649], [3.964, 8.6, 21.896], [0.462, 0.619, 21.698], [3.864, 0.906, 15.687], [9.344, 5.733, 16.364], [7.462, 5.878, 21.701], [0.624, 4.635, 18.071], [9.24, 7.596, 17.09], [9.214, 3.028, 23.709], [5.711, 5.838, 23.654], [5.307, 7.09, 19.499], [7.464, 1.882, 23.278], [5.682, 1.567, 14.939], [7.462, 8.6, 21.895], [2.212, 0.583, 23.648], [3.962, 1.878, 23.28], [6.63, 9.146, 16.753], [2.245, 4.581, 20.144], [7.711, 7.746, 18.341], [8.807, 4.373, 10.257], [9.143, 9.949, 20.036], [2.397, 10.353, 16.006], [7.334, 2.822, 14.053], [10.478, 9.598, 14.071], [3.354, 1.904, 19.906], [7.73, 2.314, 12.38], [1.516, 3.258, 16.142], [6.611, 10.46, 15.291], [10.208, 8.927, 11.745], [9.828, 4.294, 14.178], [4.372, 3.722, 12.996], [4.177, 4.224, 18.062], [9.29, 3.034, 12.173], [6.89, 3.205, 11.165], [7.072, 5.656, 15.379], [7.773, 7.924, 15.72]]}, "structure_after_r2SCAN": {"cell_angstrom": [10.5, 10.5, 29.0], "elements": "O O O O O O Si O O O O Si O Si O O O O O O Si Si O O O Si O O Si Si O O Si O O O Si Si O O O Si O Si O Si O O O O O Si Si Si O O Si Si O Si O Si O Si O O O Si O O O Si O Hf Hf O O Hf O Hf Hf O O Hf O O Hf O O O O O Hf Hf Hf O O O O O O Hf O Hf O O O Hf O Hf O Hf Hf Hf O O Hf O O O O O O Hf O O O O O O O O Hf O O O Hf Hf O O Hf Hf O O Na O Mo O Na Na Mo Na O O Na O O O O Na O", "tags": "01110010100100101010101110010100001011001011010001100111001001001101110112221122112222222111111122212222122211122111112121111222112112212122211111111111111111111", "positions_angstrom": [[5.513, 0.102, 5.6], [9.946, 0.658, 10.031], [10.427, 6.506, 12.102], [6.123, 6.955, 10.35], [1.048, 9.253, 6.364], [4.401, 6.578, 8.488], [4.323, 3.563, 9.73], [0.268, 1.223, 5.559], [5.671, 1.454, 13.077], [9.171, 1.807, 7.545], [7.974, 6.078, 5.431], [4.428, 2.217, 12.383], [6.774, 4.021, 6.409], [9.333, 6.546, 8.172], [7.982, 0.44, 12.16], [2.059, 8.61, 8.677], [8.206, 8.766, 10.545], [5.366, 3.629, 8.491], [9.397, 6.678, 9.791], [2.837, 3.448, 9.05], [5.09, 7.708, 9.393], [8.251, 4.642, 6.209], [4.31, 4.896, 10.673], [8.003, 6.821, 12.139], [3.127, 1.372, 12.834], [6.03, 10.327, 8.614], [4.247, 4.987, 6.446], [6.394, 0.129, 10.148], [10.263, 1.562, 8.697], [2.517, 8.782, 10.184], [8.074, 7.434, 7.618], [4.642, 2.486, 6.192], [9.298, 1.867, 5.925], [9.106, 3.44, 5.487], [0.556, 0.722, 12.574], [2.879, 0.58, 6.099], [7.215, 9.791, 11.281], [1.422, 6.172, 11.56], [4.71, 0.629, 8.073], [7.489, 8.835, 5.504], [1.342, 2.828, 14.119], [4.408, 0.924, 6.483], [1.99, 7.572, 11.062], [1.604, 2.006, 12.821], [7.22, 0.104, 7.56], [4.162, 5.173, 12.268], [5.75, 8.758, 8.377], [9.016, 5.047, 7.598], [2.831, 7.26, 6.543], [1.636, 2.816, 11.387], [1.852, 10.151, 10.687], [1.318, 0.357, 6.479], [1.547, 7.996, 7.27], [1.508, 3.58, 9.99], [5.32, 6.271, 12.714], [1.234, 5.136, 10.324], [7.268, 7.373, 6.184], [4.265, 6.544, 6.866], [6.279, 8.818, 12.231], [5.257, 3.793, 6.878], [1.049, 0.831, 8.016], [6.423, 7.208, 11.923], [5.643, 7.14, 6.224], [7.098, 10.354, 5.948], [4.547, 2.327, 10.76], [4.115, 8.658, 10.287], [0.276, 7.023, 7.552], [0.317, 10.387, 11.195], [2.859, 9.169, 17.746], [0.185, 3.044, 9.222], [8.124, 0.929, 5.287], [9.255, 7.581, 11.233], [3.423, 6.137, 19.529], [1.183, 0.982, 23.651], [1.184, 6.237, 23.649], [6.436, 2.135, 24.072], [6.454, 8.833, 20.405], [6.703, 2.434, 18.613], [9.937, 7.386, 24.074], [9.934, 8.822, 22.545], [10.078, 0.336, 17.569], [5.416, 8.11, 17.824], [2.928, 7.384, 24.075], [8.183, 6.238, 23.654], [8.183, -0.267, 22.064], [4.683, -0.268, 22.062], [2.934, 3.571, 22.552], [6.434, 7.386, 24.081], [9.934, 4.944, 24.022], [6.523, 3.687, 20.463], [1.223, 0.168, 15.958], [0.821, 6.862, 19.089], [1.17, 8.942, 19.432], [1.503, 5.121, 19.892], [7.946, -0.299, 19.967], [9.917, 4.343, 20.168], [8.187, 2.459, 22.258], [4.683, 4.984, 22.067], [1.186, 4.975, 22.069], [0.99, 0.366, 18.859], [1.185, 2.45, 22.26], [4.683, 6.235, 23.653], [6.43, -0.305, 24.019], [2.932, 8.82, 22.544], [10.173, 2.142, 16.706], [1.183, 7.699, 22.251], [2.936, 4.942, 24.024], [6.435, 3.575, 22.548], [10.631, 8.782, 17.498], [4.796, 7.784, 19.655], [6.64, 1.8, 16.76], [6.433, 8.823, 22.55], [9.937, 3.573, 22.551], [7.912, 5.281, 20.011], [8.2, -0.769, 17.95], [7.913, 4.109, 18.327], [9.923, 3.47, 18.154], [3.039, 8.791, 20.353], [2.931, 2.132, 24.08], [8.887, 1.507, 18.957], [4.684, 2.458, 22.263], [2.617, 5.652, 12.563], [2.784, 8.597, 14.947], [4.658, 4.567, 19.906], [6.358, 0.889, 19.76], [9.932, -0.308, 24.018], [4.684, 7.706, 22.264], [1.183, -0.275, 22.066], [4.118, 0.598, 15.807], [9.889, 5.057, 16.86], [8.182, 4.985, 22.07], [1.345, 3.939, 18.358], [9.79, 6.927, 17.591], [9.934, 2.134, 24.077], [6.432, 4.944, 24.022], [6.023, 6.158, 19.896], [8.184, 0.989, 23.647], [5.992, 1.049, 15.111], [8.183, 7.706, 22.263], [2.932, -0.31, 24.016], [4.682, 0.985, 23.648], [7.014, 8.657, 16.82], [2.935, 3.707, 20.499], [8.515, 6.842, 19.016], [8.989, 4.671, 10.968], [9.857, 9.14, 20.364], [2.784, 9.85, 16.133], [7.55, 2.519, 14.394], [11.395, 8.905, 13.696], [4.043, 0.907, 20.228], [7.808, 2.272, 12.612], [2.011, 2.756, 16.25], [6.732, 9.791, 15.249], [10.251, 8.929, 11.681], [9.891, 3.352, 14.791], [4.385, 3.749, 13.019], [4.944, 3.351, 18.392], [9.401, 2.931, 12.47], [6.99, 3.37, 11.569], [7.552, 5.02, 16.208], [8.206, 7.244, 16.274]]}, "run_times": ["melt and quench of 2 cells with the learned potential PET-MAD, 64 runs (161 atoms): 1,928 to 7,036 s each on 4 vCPUs (AMD EPYC, Intel Xeon).", "r²SCAN relaxation, 127 runs (161 atoms): 103 to 718 s each on 16 vCPUs (AMD EPYC, Intel Xeon).", "HSE06 single point, 4 runs (161 atoms): 745 to 790 s each on 16 vCPUs (AMD EPYC, Intel Xeon)."]}